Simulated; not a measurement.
{"formula": "Ba2Sc2Bi2P", "space_group": "I4/mmm", "property": "relaxed structure and formation energy", "method": {"name": "r²SCAN+rVV10", "program": "our DFT code"}, "notes": ["A learned potential took the relaxation's first steps, and DFT finished it. No distortion of lower symmetry was looked for, except any that an order of spins or orbitals brings, so the crystal may be unstable against one.", "The hull is built from a list of measured and predicted phases of these elements, in the same method. Most of those were relaxed by a learned potential and then loosely by DFT, which in a few left the potential's cell as it was.", "In our tests the cohesive energies of 22 transition metals missed by 0.4 eV per atom on average, and a compound carries its elements' errors in proportion.", "Without spin–orbit coupling, which lowers free atoms of Tl, Pb, Bi and Po, the cohesive energy is too high.", "The states at the Fermi level are averaged over about 0.1 eV.", "Our list of phases has no other structure of this formula, so none was compared."], "structure": {"cell": {"a": 5.004, "c": 17.861}, "sites": [["Ba", "4e", 0, 0, 0.1727], ["Sc", "4c", 0, 0.5, 0], ["Bi", "4e", 0, 0, 0.3819], ["P", "2a", 0, 0, 0]], "relaxed_in": "r²SCAN+rVV10", "before_relaxation": {"source": "a calculated one from the Alexandria database", "space_group": "I4/mmm", "cell": {"a": 5.043, "c": 18.085}, "sites": [["Ba", "4e", 0, 0, 0.1716], ["Sc", "4c", 0, 0.5, 0], ["Bi", "4e", 0, 0, 0.383], ["P", "2a", 0, 0, 0]]}}, "values": {"formation_energy_eV_per_atom": -1.219, "energy_above_hull_meV_per_atom": 29, "cohesive_energy_eV_per_atom": 4.29, "band_gap_eV": 0.0, "states_at_fermi_level_per_eV_per_atom": 0.84, "unenhanced_sommerfeld_coefficient_mJ_per_K2_per_mol_of_atoms": 1.97, "density_g_per_cm3": 6.04, "volume_Å3_per_atom": 31.95, "magnetic_order": "none", "formation_energy_with_spin_orbit_eV_per_atom": -1.202, "band_gap_with_spin_orbit_eV": 0.0, "states_at_fermi_level_with_spin_orbit_per_eV_per_atom": 0.86, "dimensions_of_bonding": 3, "is_polar": false, "nearest_neighbours_Å": {"Sc–P": 2.5, "Ba–P": 3.08, "Sc–Bi": 3.27}, "neighbours": {"Ba": "1 P at 3.08 Å and 5 Bi (4 at 3.67 and 1 at 3.74 Å)", "Sc": "2 P at 2.50 Å (180° apart), 4 Bi at 3.27 Å and 4 Sc at 3.54 Å", "Bi": "4 Sc at 3.27 Å and 5 Ba (4 at 3.67 and 1 at 3.74 Å)", "P": "4 Sc at 2.50 Å and 2 Ba at 3.08 Å [PSc₄Ba₂ octahedron]"}, "shortest_distances_of_other_pairs_Å": {"Ba–Sc": 3.97}, "lowest_mixture_of_other_formulas": [{"formula": "Ba3ScBi3", "space_group": "P2_1/c", "share_of_atoms": 0.667, "formation_energy_eV_per_atom": -1.113, "structure_is_by_analogy": true}, {"formula": "Sc3P2", "space_group": "Pnma", "share_of_atoms": 0.238, "formation_energy_eV_per_atom": -1.442, "structure_is_from": "the Materials Project"}, {"formula": "ScP", "space_group": "Fm-3m", "share_of_atoms": 0.095, "formation_energy_eV_per_atom": -1.709, "structure_is_from": "the Materials Project"}], "energy_above_that_mixture_meV_per_atom": 29}, "notes_on_the_results": {"notes": ["The values with spin–orbit coupling rest on a further run, with no atom moved. All the others leave it out. In our tests on six compounds, our DFT code and VASP differed by 0.01 eV per atom on average in the coupling's effect on the formation energy. The coupling's change in the states at the Fermi level is only rough, above all near a band's edge, since its tetrahedra aren't corrected for the bands' curvature.", "The formation energy is relative to bcc Ba, hcp Sc (ferromagnetic in r²SCAN+rVV10, unlike the real metal; the moments lower that metal by about 40 meV per Sc atom), rhombohedral Bi and black P (measured enthalpies usually start from red P or else from white P, which lies higher).", "The relaxed crystal is itself among the listed phases, one from Alexandria.", "No lower state came from starting with parallel or opposed spins."], "on_the_method": {"known_error": "On compounds with a large volume per atom in our tests, it missed measured formation enthalpies by 0.06 eV per atom and volumes by 1.7% on average. Its competing phases and elements may have used any of our builds. Put on one zero, their energies agreed within 0.13 meV per atom in nine of ten, but about one magnetic run in fifty ended in another state."}}, "run_times": {"relaxation_and_ground_state": ["The learned potential PET-MAD, first guess at the structure, which DFT may not use (7 atoms): 14 s on 4 vCPUs (AMD EPYC).", "Our DFT code, r²SCAN+rVV10 single point, 8 runs (7 atoms): from 8 s (144 k-points, light settings) to 16 s (147 k-points, spin-polarised, light settings) on 4 vCPUs (AMD EPYC), summing to 96 s.", "Our DFT code, r²SCAN+rVV10 single point, 6 runs (14 atoms, 72 k-points, spin-polarised, light settings): 7 to 10 s each on 16 vCPUs (AMD EPYC), summing to 51 s.", "Our DFT code, r²SCAN+rVV10 relaxation (7 atoms, 243 k-points, 5 steps): 10 s on 16 vCPUs (AMD EPYC).", "Our DFT code, r²SCAN+rVV10 single point with band energies (7 atoms, 243 k-points, bands at 127 k-points): 7 s on 16 vCPUs (AMD EPYC).", "Our DFT code, r²SCAN+rVV10 single point with density of states (7 atoms, 147 k-points, 1,176-point k-mesh for the density of states): 9 s on 16 vCPUs (AMD EPYC).", "Our DFT code, r²SCAN+rVV10+SOC single point with density of states (7 atoms, 147 k-points, 1,176-point k-mesh for the density of states): 27 s on 16 vCPUs (AMD EPYC).", "Together these used 35 vCPU-minutes."]}}